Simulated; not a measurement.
{"formula": "Gd3CuSiS7", "space_group": "P6_3", "property": "electric field gradients and quadrupole couplings", "method": {"name": "r²SCAN", "program": "dft", "known_error": "In our tests on 74 crystals, none a known magnet or with a U, 83 quadrupole couplings lay typically 10% from the measured ones, but small ones can be far off, and in four salts with nearly degenerate d orbitals Fe's Mössbauer splittings were mostly 1.6 to 3 times too large."}, "notes": ["The gradients are for atoms at rest. Vzz is the tensor's principal value of largest size. A coupling is the size of eQVzz/h, for the isotope's tabulated quadrupole moment Q (Stone, IAEA, INDC(NDS)-0833, 2021). A site's number counts its element's sites in the structure's order.", "Spin–orbit coupling is left out, which can move the gradients at and beside Gd. In our tests it moved some heavy elements' by next to nothing, and Bi's in Bi₂Se₃ by over half.", "The gradient at Gd is less sure than the known error says: in our tests on three metals, Gd's was 0.4 to 1.6 times the measured one.", "The gradients are those of the magnetic state, whose order, uneven filling of the orbitals or slight distortion can give a site a gradient or an asymmetry that the structure's symmetry forbids. Where it makes a site's atoms differ, the largest is given. An NQR line leaves out the hyperfine field of that order, which would split it.", "The remaining notes are on the crystal's structure and ground state.", "The gap in r²SCAN is typically 20 to 30% too narrow, by our tests.", "r²SCAN can choose the wrong magnetic order, or give one to a crystal that really has none."], "caution": "Some of these results are doubtful; see the notes after them.", "values": {"sites": {"Gd": {"Vzz_1e21_V_per_m2": -10.5, "asymmetry": 0.84, "isotope": "155Gd", "quadrupole_coupling_size_MHz": 323, "highest_NQR_line_MHz": 180}, "Cu": {"Vzz_1e21_V_per_m2": 8.76, "asymmetry": 0.0, "Vzz_axis": "along c", "isotope": "63Cu", "quadrupole_coupling_size_MHz": 46.6, "highest_NQR_line_MHz": 23.3}, "Si": {"Vzz_1e21_V_per_m2": -0.92, "asymmetry": 0.0}, "S1": {"Vzz_1e21_V_per_m2": 9.27, "asymmetry": 0.0, "isotope": "33S", "quadrupole_coupling_size_MHz": 15.6, "highest_NQR_line_MHz": 7.78}, "S2": {"Vzz_1e21_V_per_m2": 2.64, "asymmetry": 0.92, "isotope": "33S", "quadrupole_coupling_size_MHz": 4.44, "highest_NQR_line_MHz": 2.51}, "S3": {"Vzz_1e21_V_per_m2": 9.72, "asymmetry": 0.13, "isotope": "33S", "quadrupole_coupling_size_MHz": 16.3, "highest_NQR_line_MHz": 8.18}}}, "structure": {"cell": {"a": 9.976, "c": 5.72}, "sites": [["Gd", "6c", 0.1271, 0.3571, 0], ["Cu", "2a", 0, 0, 0.4634], ["Si", "2b", "1/3", "2/3", 0.5888], ["S", "2b", "1/3", "2/3", 0.2217], ["S", "6c", 0.0911, 0.2544, 0.4771], ["S", "6c", 0.1088, 0.5851, 0.7349]], "relaxed_in": "r²SCAN", "starting_structure": "a calculated one from the Materials Project"}, "ground_state": {"method": "r²SCAN", "program": "dft", "energy_above_hull_meV_per_atom": 0, "magnetic_order": "ferrimagnetic", "kind_of_order_is_decided_in_this_method": false}, "notes_on_the_results": {"notes": ["By Löwdin's projections, Cu's d orbitals hold 9.74 electrons, and dxy + dx²−y² − (dxz + dyz)/2 − dz² is −0.10, with z along the axis of Vzz. These counts move charge from anions to cations, so they compare only between sites with like neighbours, and to about 0.03 electron. A positive imbalance makes Vzz more positive, but uneven p orbitals, which aren't counted, often outweigh it.", "Where the asymmetry is near 1, Vzz's sign and axis say little.", "The remaining notes are on the crystal's structure and ground state.", "The magnetic order is undecided, since the lowest states are too close to rank with confidence.", "The gap depends on the order: in r²SCAN and on the same k-points, another state, with opposed spins and no net moment, has a gap that is 0.05 eV wider."]}, "run_times": {"this_property": ["r²SCAN single point with electric field gradients (24 atoms, 128 k-points, spin-polarised): 6.6 min on 16 vCPUs (AMD EPYC).", "r²SCAN single point (24 atoms, 128 k-points, spin-polarised): 4.9 min on 16 vCPUs (AMD EPYC).", "Together these used 3.1 vCPU-hours."]}}